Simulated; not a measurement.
{"formula": "Ba2YNbO6", "space_group": "Fm-3m", "property": "refractive index and optical absorption", "method": {"name": "r²SCAN by independent particles, moved to HSE06's gap, without excitons, local fields, phonons or spin–orbit coupling", "program": "dft", "known_error": "In our tests on 54 crystals with direct gaps over 1.2 eV, it missed the refractive index measured below the gap by 3% on average, while Abbe numbers were about a quarter too high, and absorption near the edge was often only half the measured."}, "notes": ["The onsets share the error of HSE06's gap. In our tests on 35 oxides of early transition metals to which it gave over 4 eV, HSE06's gap was always wider than the measured one, mostly an edge of absorption, by 1.0 eV on average.", "The remaining notes are on the crystal's structure and ground state.", "In a wide-gap oxide of Ti, V, Nb, Ta, Mo or W, the gap in r²SCAN is typically 0 to 15% below the measured edge of absorption, by our tests."], "structure": {"cell": {"a": 8.46}, "sites": [["Ba", "8c", 0.25, 0.25, 0.25], ["Y", "4a", 0, 0, 0], ["Nb", "4b", 0.5, 0.5, 0.5], ["O", "24e", 0.2641, 0, 0]], "relaxed_in": "r²SCAN", "starting_structure": "a measured one from the Crystallography Open Database"}, "values": {"refractive_index_at_long_wavelengths": 2.05, "electronic_permittivity": 4.21, "refractive_index_at_589_nm": 2.1, "abbe_number": 31, "onset_of_direct_absorption_at_1_per_μm_eV": 4.77, "onset_above_band_gap_eV": 0.26, "onset_of_direct_absorption_at_10_per_μm_eV": 4.96, "direct_absorption_at_589_nm_per_μm": 0, "efficiency_of_an_ideal_solar_cell_0.5_μm_thick_by_direct_absorption_percent": 0.0}, "ground_state": {"method": "r²SCAN", "program": "dft", "energy_above_hull_meV_per_atom": 0, "magnetic_order": "none"}, "notes_on_the_results": {"notes": ["Every transition is moved up by 0.97 eV, which makes the least direct gap 4.50 eV, as in HSE06. That is also its band gap.", "The transition across r²SCAN's least direct gap, at Γ, is forbidden or nearly so: its Kane energy 2|p|²/m is under 0.01 eV. The first transition at that point whose mean Kane energy is 1 eV or more lies 0.26 eV higher.", "Up to 12 eV, the mean ε₂, smoothed, has peaks of 6.6 at 6.2 eV, 4.6 at 8.3 eV, 6.4 at 9.4 eV and 6.4 at 10.8 eV."]}, "run_times": {"this_property": ["HSE06 single point (10 atoms, 4×4×4 k-mesh): 7 s on 16 vCPUs (AMD EPYC).", "r²SCAN single point with independent-particle optics, 2 runs (10 atoms, 5×5×5 k-mesh): 4 s (1 k-point for the optics, 39 empty bands) and 44 s (53 empty bands) on 4 vCPUs (AMD EPYC).", "Together these used 5.1 vCPU-minutes."]}}